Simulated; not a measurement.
{"formula": "SrAcAgS3", "space_group": "Cmcm", "property": "electric field gradients and quadrupole couplings", "method": {"name": "r²SCAN+rVV10", "program": "dft", "known_error": "In our tests on 74 crystals, 83 quadrupole couplings of various elements lay typically 10% from the measured ones, and within 25% four times in five, though small ones can be far off."}, "notes": ["The gradients are for atoms at rest. Vzz is the tensor's principal value of largest size. A coupling is the size of eQVzz/h, for the isotope's tabulated quadrupole moment Q (Stone, IAEA, INDC(NDS)-0833, 2021). A site's number counts its element's sites in the structure's order.", "We haven't compared a gradient at Ac with measurement, so the known error doesn't cover it.", "The values leave out spin–orbit coupling.", "The remaining notes are on the crystal's structure and ground state.", "r²SCAN+rVV10 puts Cu's and Ag's filled d levels too high, so such a compound's gap is typically 0.6 to 1.1 eV too narrow, and can close."], "caution": "Some of these results are doubtful; see the notes after them.", "structure": {"cell": {"a": 4.202, "b": 13.273, "c": 11.127}, "sites": [["Ag", "4c", 0, 0.4768, 0.25], ["Sr", "4c", 0, 0.7528, 0.25], ["Ac", "4a", 0, 0, 0], ["S", "4c", 0, 0.0906, 0.25], ["S", "8f", 0, 0.354, 0.0763]], "relaxed_in": "r²SCAN+rVV10", "starting_structure": "a calculated one from the Alexandria database"}, "values": {"sites": {"Ag": {"Vzz_1e21_V_per_m2": 3.31, "asymmetry": 0.37}, "Sr": {"Vzz_1e21_V_per_m2": -4.13, "asymmetry": 0.31, "isotope": "87Sr", "quadrupole_coupling_size_MHz": 30.5, "highest_NQR_line_MHz": 5.04}, "Ac": {"Vzz_1e21_V_per_m2": 7.02, "asymmetry": 0.35}, "S1": {"Vzz_1e21_V_per_m2": 5.27, "asymmetry": 0.99, "isotope": "33S", "quadrupole_coupling_size_MHz": 8.85, "highest_NQR_line_MHz": 5.1}, "S2": {"Vzz_1e21_V_per_m2": 6.03, "asymmetry": 0.07, "Vzz_axis": "towards a neighbouring Ag", "isotope": "33S", "quadrupole_coupling_size_MHz": 10.1, "highest_NQR_line_MHz": 5.06}}}, "ground_state": {"method": "r²SCAN+rVV10", "program": "dft", "energy_above_hull_meV_per_atom": 77, "magnetic_order": "none"}, "notes_on_the_results": {"notes": ["By Löwdin's projections, S1's p orbital along the axis of Vzz holds 1.55 electrons, and the two across it 1.61 each on average; S2's p orbital along the axis of Vzz holds 1.53 electrons, and the two across it 1.60 each on average. These counts move charge from anions to cations, so they compare only between sites with like neighbours, and to about 0.03 electron. In our tests an imbalance of under 0.2 electron followed the gradient poorly.", "Where the asymmetry is near 1, Vzz's sign and axis say little."]}, "run_times": {"this_property": ["r²SCAN+rVV10 single point with electric field gradients (12 atoms, 144 k-points): 53 s on 4 vCPUs (Intel Xeon).", "r²SCAN+rVV10 single point (12 atoms, 144 k-points): 74 s on 4 vCPUs (Intel Xeon).", "Together these used 8.5 vCPU-minutes."]}}